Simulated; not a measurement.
{"film": "amorphous InGaZnO₄ (cooled at 3 K/ps)", "defect": "one added H", "method": "Plane-wave PAW DFT in VASP 6.6.1, with the potentials In_d, Ga_d_GW, Zn, O and H, at 450 eV, in a periodic amorphous cell of about 72 metal atoms, made self-consistent at the one k-point (¼, ¼, ¼). Each run begins with a rough one in PBEsol, which in a charged cell gives a BRMIX warning, as it starts from neutral atoms. Every run is a single point at a structure that r²SCAN relaxed in our DFT code, in a cell that a learned potential had quenched. A defect's structure is a minimum from a search about one site. It needn't be the lowest there, nor its charge the stable one. The cell has one defect for about 100 O, and a uniform background cancels any charge. Its O are matched to the perfect film's by the least movement, which also names any vacant site, and a distance from the defect is from the nearest of that site and its H. r²SCAN and LAK are meta-GGAs, and HSE06 is a screened hybrid. A quadrupole coupling, as NMR sees it, is C_Q = eQV_zz/h, where V_zz is the largest principal value in size of the electric field gradient at the nucleus, with the atoms at rest and no spin. η is that tensor's asymmetry, from 0 to 1, and near 1 the sign of C_Q means little. Q is 2.85783 for ²H, −25.58 for ¹⁷O, 772 for ¹¹⁵In, 107 for ⁷¹Ga and 122 for ⁶⁷Zn, in mb (Pyykkö, Mol. Phys. 116, 1328, 2018), the last good to 8%. The cores are frozen, so their polarisation is left out. The atoms described are any H, any hydroxyl's O, the nearest metal to any H on metal and, where electrons are trapped, the nearby metal or pair of metals whose spheres gain most s electrons in r²SCAN. Beside an H, those must also match the metals that hold the electrons in our DFT code. If that leaves no O or no metal, the most changed one is added, which is that within 4 Å whose 1s level the defect moves most, up or down. In, Ga and Zn count as bonded to O within 2.65, 2.35 and 2.5 Å, and to H within 2.45, 2.2 and 2.25, and H to O within 1.3.", "film's_making": "The film is modelled by 8 cubic, periodic and stoichiometric cells of 168 atoms, with no surface and no hydrogen of their own. A learned potential cooled each from a melt, at 3 K/ps from 1,900 to 700 K, at no pressure. r²SCAN relaxed the cells to zero pressure, though a cube keeps a shear stress of about 1 GPa, and aged them: it put a vacancy (neutral, and +2) or a proton at each O, or a hydride beside each metal atom, relaxed, undid that and relaxed again, and kept any form that was over 0.04 eV lower with no O–O or metal–metal bond. A wider search can still find lower ones. A sputtered or ALD film isn't made so, and its structure may differ.", "known_errors": "Against PySCF's r²SCAN with all electrons in 11 small molecules, the gradients at In, Ga and Zn were on average 10 to 12% too small with the usual potentials, and 2 to 4% with semicore ones, which free the next s and p shells. With either they were about 4% too small at O, and 3% too large at H. In four cells of amorphous InGaZnO₄, semicore potentials raised In's by 10%, Ga's by 9% and Zn's by 4%. No value here is corrected for that. In five defects' cells with the usual potentials, a cutoff of 600 eV or four k-points moved an element's in r²SCAN by under 1% on average. No larger cell was tried, and no second code has repeated a film.", "lab_check": "Against seven measured couplings of Zn, Ga and O in crystalline oxides and hydroxides, r²SCAN's median miss was 20%, which misses our bar of 15%, LAK's 20% and HSE06's 18%. r²SCAN's were 20 to 26% too small at three Ga, 43% at the one Zn, and up to 17% too large at three O. With semicore potentials, which we tried afterwards, its median miss was 18%. We found none at In or H, or in a film.", "series": "Quadrupole couplings: added H atoms in amorphous InGaZnO₄ (cooled at 3 K/ps)", "cell": {"name": "cell 3, site 85", "atoms_with_no_defect": "In24 Ga24 Zn24 O96", "side_Å": 12.85, "film's_density_g/cm³": 5.88}, "charge": "−1", "hydrogen_is": "a hydroxyl", "atoms_within_4_Å_of_the_defect_or_described_below,_by_their_numbers_in_this_cell,_xyz_in_Å": "H 168: 0.00 0.00 0.00; O 136: 0.12 0.20 0.94; O 118: 0.17 -0.31 -1.90; Ga 35: -1.33 1.38 1.46; Ga 39: 0.46 -2.06 -1.34; Zn 59: -1.66 0.39 -1.89; O 130: -1.84 1.77 -0.49; Ga 26: 1.70 1.45 1.39; In 19: 1.04 1.75 -1.72; O 75: 2.47 1.09 -0.26; O 91: -1.03 -2.56 -0.30; Zn 55: 1.81 -1.52 1.58; O 135: 1.98 -2.10 -0.24; O 152: -2.61 -0.03 1.64; O 163: 0.32 2.72 1.58; O 111: 1.94 0.14 2.73; O 85: -3.08 -0.81 -1.29; O 76: 0.39 -2.30 2.57; Zn 62: 3.38 -0.50 -0.85; Ga 24: -0.72 -3.16 1.41; O 109: -0.96 1.05 3.57; In 13: -1.21 3.41 -1.89", "about_this_form": ["Its H is bonded as at charge +1, and metals nearby trap the two further electrons. Except in Ga-rich films with no In, such forms nearly always lie over their site's form at +1 in HSE06, even with the Fermi level at the conduction edge.", "The film doesn't go back once this defect is undone, so its changes include a lasting rearrangement."], "nuclei": [{"nucleus": "²H of atom 168", "is": "a hydroxyl's H", "neighbours_(and_how_many_O_each_metal_has)": "nearest O at 0.972 and 1.93 Å; its O has Ga at 1.94 Å (6 O), Ga at 2.07 Å (5 O), Zn at 2.50 Å (5 O)", "C_Q_MHz": {"r²SCAN": 0.267, "LAK": 0.267, "HSE06": 0.269}, "η": {"r²SCAN": 0.03, "LAK": 0.03, "HSE06": 0.03}}, {"nucleus": "¹⁷O of atom 136", "is": "a hydroxyl's O", "neighbours_(and_how_many_O_each_metal_has)": "Ga at 1.94 Å (6 O), Ga at 2.07 Å (5 O), Zn at 2.50 Å (5 O); H at 0.972 Å", "from_the_defect_Å": 0.97, "in_the_perfect_film": "Ga at 1.89 Å (5 O), Ga at 2.04 Å (5 O), Zn at 2.10 Å (4 O), In at 2.23 Å (6 O)", "moved_from_there_Å": 0.59, "in_the_perfect_film_in_r²SCAN": {"C_Q_MHz": -2.88, "η": 0.75}, "C_Q_MHz": {"r²SCAN": -6.27, "LAK": -6.54, "HSE06": -6.28}, "η": {"r²SCAN": 0.59, "LAK": 0.52, "HSE06": 0.6}}, {"nucleus": "¹¹⁵In of atom 19", "is": "a metal with a share of the trapped electrons", "neighbours": "O at 2.07, 2.15, 2.25 and 2.35 Å; nearest metal In at 2.80 Å", "from_the_defect_Å": 2.66, "in_the_perfect_film": "O at 2.07, 2.10, 2.23, 2.24, 2.24 and 2.29 Å; nearest metal Zn at 2.86 Å", "moved_from_there_Å": 0.49, "s_electrons_gained_in_r²SCAN": 0.15, "in_the_perfect_film_in_r²SCAN": {"C_Q_MHz": 200, "η": 0.32}, "C_Q_MHz": {"r²SCAN": -246, "LAK": -263, "HSE06": -266}, "η": {"r²SCAN": 0.92, "LAK": 0.83, "HSE06": 0.87}}, {"nucleus": "¹¹⁵In of atom 13", "is": "a metal with a share of the trapped electrons", "neighbours": "O at 2.10, 2.21, 2.22 and 2.24 Å; nearest metal In at 2.80 Å", "from_the_defect_Å": 4.08, "in_the_perfect_film": "O at 2.09, 2.10, 2.19, 2.27, 2.35 and 2.40 Å; nearest metal Zn at 3.14 Å", "moved_from_there_Å": 1.03, "s_electrons_gained_in_r²SCAN": 0.14, "in_the_perfect_film_in_r²SCAN": {"C_Q_MHz": 198, "η": 0.73}, "C_Q_MHz": {"r²SCAN": -237, "LAK": -247, "HSE06": -256}, "η": {"r²SCAN": 0.94, "LAK": 0.91, "HSE06": 0.91}}], "other_atoms_within_4_Å": {"columns": "the atom (and its neighbours), its distance from the defect in Å, C_Q in MHz in the perfect film in r²SCAN, the same here in r²SCAN, LAK and HSE06, and η here in r²SCAN", "rows": ["O 118 (InGaZn, was InGaZn2) 1.93 -2.82 -3.67 -3.42 -3.87 0.83", "Ga 35 (6 O, was 5 O) 2.41 -14.8 17.1 17.1 17.2 0.80", "Ga 39 (4 O) 2.50 7.3 -8.2 -8.2 -8.4 0.84", "Zn 59 (4 O) 2.54 15.7 14.9 15.1 15.3 0.58", "O 130 (InGaZn2, was In2Zn) 2.60 4.67 -2.87 -2.79 -2.97 0.92", "Ga 26 (5 O) 2.63 -8.6 -8.3 -8.5 -8.7 0.76", "O 75 (InGaZn, was InGa2Zn) 2.71 -2.53 4.61 4.38 4.74 0.38", "O 91 (Ga3) 2.78 6.35 6.33 5.97 6.53 0.17", "Zn 55 (5 O, was 4 O) 2.85 25.1 21.8 22.2 22.2 0.54", "O 135 (InGaZn2) 2.90 -3.47 -3.77 -3.57 -3.93 0.47", "O 152 (InGa2) 3.09 5.14 5.04 4.71 5.27 0.39", "O 163 (In2Ga2) 3.16 -3.01 3.49 3.25 3.72 0.83", "O 111 (InGaZn2) 3.35 -3.20 -2.23 -2.13 -2.33 0.92", "O 85 (Ga2Zn2) 3.43 2.46 2.49 2.40 2.59 0.98", "O 76 (InGaZn) 3.47 -4.99 -4.62 -4.38 -4.81 0.76", "Zn 62 (5 O) 3.52 18.0 20.4 20.9 21.1 0.93", "Ga 24 (4 O) 3.54 11.8 10.2 10.1 10.6 0.95", "O 109 (In2Ga2) 3.84 -4.02 -3.38 -3.31 -3.41 0.81"]}, "run_times": ["r²SCAN ground state, with core levels and field gradients, in VASP, 2 runs (168 to 169 atoms): 531 to 847 s each on 16 vCPUs (AMD EPYC, Intel Xeon).", "LAK ground state, with core levels and field gradients, in VASP (169 atoms): 510 s on 16 vCPUs (AMD EPYC).", "HSE06 ground state, with core levels and field gradients, in VASP (169 atoms): 2,525 s on 16 vCPUs (AMD EPYC)."]}